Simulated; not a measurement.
{"formula": "BaO6H4", "space_group": "P1", "property": "refractive index and optical absorption", "method": {"name": "r²SCAN by independent particles, moved to HSE06's gap, without excitons, local fields, phonons or spin–orbit coupling", "program": "dft", "known_error": "In our tests on 54 crystals with direct gaps over 1.2 eV, it missed the refractive index measured below the gap by 3% on average, while Abbe numbers were about a quarter too high, and absorption near the edge was often only half the measured."}, "notes": ["Coordinates of k are in the reciprocal axes of the conventional cell.", "The remaining notes are on the crystal's structure and ground state.", "The gap in r²SCAN is typically 20 to 30% too narrow, by our tests."], "values": {"refractive_index_at_long_wavelengths": 1.61, "electronic_permittivity": 2.59, "refractive_index_at_589_nm": 1.62, "refractive_index_at_589_nm_by_polarisation": {"at 26° from c": 1.59, "at 34° from b": 1.61, "at 49° from a": 1.67}, "birefringence_at_long_wavelengths": 0.069, "birefringence_at_589_nm": 0.073, "abbe_number": 64, "onset_of_direct_absorption_at_1_per_μm_eV": 5.4, "onset_above_band_gap_eV": 0.24, "onset_of_direct_absorption_at_10_per_μm_eV": 7.74, "direct_absorption_at_589_nm_per_μm": 0, "efficiency_of_an_ideal_solar_cell_0.5_μm_thick_by_direct_absorption_percent": 0.0}, "structure": {"cell": {"a": 6.02, "b": 6.046, "c": 6.521, "alpha": 94.66, "beta": 89.59, "gamma": 99.31}, "sites": [["Ba", "1a", 0, 0, 0], ["Ba", "1a", 0.2749, 0.6041, 0.4462], ["O", "1a", 0.0725, 0.5544, 0.0595], ["O", "1a", 0.2215, 0.2544, 0.707], ["O", "1a", 0.1897, 0.0245, 0.3689], ["O", "1a", 0.3603, 0.1794, 0.2654], ["O", "1a", 0.3915, 0.8157, 0.8564], ["O", "1a", 0.5659, 0.9911, 0.7908], ["O", "1a", 0.6157, 0.6966, 0.1487], ["O", "1a", 0.667, 0.8982, 0.2934], ["O", "1a", 0.699, 0.5645, 0.6032], ["O", "1a", 0.8635, 0.7715, 0.5906], ["O", "1a", 0.9005, 0.4281, 0.1833], ["O", "1a", 1.005, 0.3358, 0.732], ["H", "1a", 0.0433, 0.4589, 0.902], ["H", "1a", 0.1967, 0.1477, 0.5722], ["H", "1a", 0.4725, 0.7571, 0.9741], ["H", "1a", 0.4913, 0.1018, 0.2703], ["H", "1a", 0.6663, 0.9054, 0.7039], ["H", "1a", 0.7767, 0.5249, 0.1799], ["H", "1a", 0.7639, 0.8492, 0.4094], ["H", "1a", 0.7969, 0.4527, 0.6219]], "relaxed_in": "r²SCAN", "starting_structure": "a calculated one from the Materials Project"}, "ground_state": {"method": "r²SCAN", "program": "dft", "energy_above_hull_meV_per_atom": 218, "magnetic_order": "none"}, "notes_on_the_results": {"notes": ["Every transition is moved up by 1.56 eV, which makes the least direct gap 5.25 eV, as in HSE06. The band gap in HSE06 is 5.16 eV, and without phonons nothing is absorbed between the two.", "The transition across r²SCAN's least direct gap, at the zone-boundary point k = (0.5, −0.5, 0), is weak: its Kane energy 2|p|²/m is 0.10 eV, as a mean over polarisations. No transition at that point up to 3.0 eV higher has a mean Kane energy of 1 eV.", "Some polarisation reaches 1 per μm at 5.28 eV, and at 5.67 eV all of them do, a spread of 0.40 eV. The first polarisation lies at 16° from c and the last at 39° from b, 89° apart.", "Up to 12 eV, the mean ε₂, smoothed by 0.1 eV, has a peak of 3.7 at 11.1 eV.", "The onsets share the error of HSE06's gap. In our tests on crystals other than halides to which it gave 4 to 6 eV, HSE06 missed 14 measured band gaps by 0.4 eV on average, nearly always too narrow, and 28 edges of absorption by as much, either way.", "The remaining notes are on the crystal's structure and ground state.", "Another structure of this formula, one from the Materials Project in space group C2/c, lies 88 meV per atom below the crystal."]}, "run_times": {"this_property": ["HSE06 single point with band energies (22 atoms, 3×3×3 k-mesh, bands at 8 k-points): 13 s on 16 vCPUs (AMD EPYC).", "r²SCAN single point with independent-particle optics (22 atoms, 80 k-points, 116 bands, k·p interpolation between the k-points): 56 s on 16 vCPUs (Intel Xeon).", "r²SCAN single point with independent-particle optics (22 atoms, 80 k-points, 1 k-point for the optics, 45 empty bands): 19 s on 16 vCPUs (Intel Xeon).", "Together these used 23 vCPU-minutes."]}}